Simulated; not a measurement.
{"formula": "Sc4Ru2PdZn", "space_group": "R-3m", "property": "Bader charges", "method": {"name": "r²SCAN, with Bader's analysis of the density", "program": "our DFT code", "known_error": "In our tests on over 100 crystals, our DFT code's and VASP's mean charges of an element differed by 0.01 e in the median, and by about 0.3 e at most, in perchlorates, where our DFT code's match a calculation with all the electrons."}, "notes": ["A Bader charge is not an oxidation state: in a salt it's usually smaller, and in an alloy it also counts how the atoms share the space.", "Our own script averages the atoms' charges, and gives any maximum of the density on a bond between two like atoms of a non-metal or metalloid to those atoms.", "Electrons between the atoms, as in an electride, count as an atom's unless the density has a maximum there."], "structure": {"cell": {"a": 4.576, "c": 22.545}, "sites": [["Sc", "6c", 0, 0, 0.1242], ["Sc", "6c", 0, 0, 0.3747], ["Ru", "6c", 0, 0, 0.2491], ["Pd", "3a", 0, 0, 0], ["Zn", "3b", 0, 0, 0.5]], "relaxed_in": "r²SCAN", "starting_structure": "a calculated one from the Alexandria database"}, "values": {"mean_charges_e": {"Sc": 1.51, "Ru": -1.85, "Pd": -1.5, "Zn": -0.82}, "mean_basin_volumes_Å3": {"Sc": 10.6, "Ru": 25.9, "Pd": 23.0, "Zn": 19.0}}, "ground_state": {"method": "r²SCAN", "program": "our DFT code", "energy_above_hull_meV_per_atom": 40, "magnetic_order": "none"}, "run_times": {"this_property": ["Our DFT code, r²SCAN single point with Bader charges (8 atoms, 864 k-points): 25 s on 4 vCPUs (AMD EPYC)."]}}